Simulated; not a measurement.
{"formula": "YMgAlSe4", "space_group": "Imma", "property": "point defect", "of": {"defect": "Y on Mg's site"}, "method": {"name": "DD-RSH-CAM supercell at one k-point, with the atoms held where r²SCAN+rVV10 left them after a search in PBEsol, and corrected for its size", "program": "VASP 6.6.1, with our DFT code for the band gap and the permittivities, and pydefect 0.10.1 for the correction"}, "notes": ["Charges from +1 to −1 were calculated, in a supercell of 56 atoms whose images lie 11.1 Å apart. There, at one mean-value k-point, away from Γ, VASP relaxed ten defect structures with PBEsol, and then, with r²SCAN+rVV10, the best at each charge that the defect held. A relaxation stops, often at its first step in the second functional, once it is predicted to gain under 4 meV more in the first or 8 meV in the second, and that gain is counted. One that runs out of steps may have up to 50 meV left. The size correction (after Kumagai and Oba) uses a static permittivity of 11.8 to 13.5 by axis.", "Only the nearest neighbours are listed, so longer bonds may be left out.", "A shallow level's depth isn't the hybrid's own, since the model takes its mass and permittivity from the study in r²SCAN."], "caution": "Some of these results are doubtful; see the notes after them.", "structure": {"cell": {"a": 7.867, "b": 7.874, "c": 11.121}, "sites": [["Y", "4c", 0.25, 0.25, 0.25], ["Mg", "4a", 0, 0, 0], ["Al", "4e", 0, 0.25, 0.619], ["Se", "8h", 0, 0.0065, 0.7524], ["Se", "8i", 0.2408, 0.25, 0.9963]], "relaxed_in": "r²SCAN+rVV10", "starting_structure": "a calculated one from the Alexandria database"}, "values": {"host_band_gap_eV": 1.75, "stable_charges": [1, 0], "transition_levels": [{"charges": "+1/0", "above_valence_band_eV": 1.73, "below_conduction_band_eV": 0.02, "kind": "shallow donor"}]}, "ground_state": {"method": "r²SCAN+rVV10", "program": "our DFT code", "energy_above_hull_meV_per_atom": 58, "magnetic_order": "none"}, "notes_on_the_results": {"notes": ["VASP then ran DD-RSH-CAM on three of the defect's structures and on the perfect cell, with the atoms held. Those are the states that were stable in r²SCAN or might become so, and the hybrid hasn't tested any other charge. The valence-band top is the perfect cell's highest level, moved by r²SCAN's step from its k-point to the true top, and the gap of 1.8 eV is DD-RSH-CAM's by our DFT code. DD-RSH-CAM's share of exact exchange falls from 100% at short range to 16% at long range, which is the inverse of the crystal's electronic permittivity, and is half way between at 0.4 Å.", "As the Fermi level rises through the gap, the defect's charge goes from +1 to 0. (+1/0) is shallow: no deeper state of its electron was found, and a hydrogen-like model with a calculated band mass of 0.26 free-electron masses binds it by roughly 0.023 eV. No negative state was found to be stable in the gap (though the crossing (+1/−1) lies only 0.31 eV inside the conduction band).", "Counting from the valence-band top, the study from r²SCAN+rVV10's energies, in HSE06's gap of 1.4 eV, has (+1/0) shallow, about 0.023 eV from the conduction-band bottom by a hydrogen-like model.", "At a charge of +1, it has 6 Se at 2.82 Å, where Mg had 6 Se at 2.74 Å.", "At a charge of −1 the extra electrons spread widely from each of the search's usual starting structures that settled in PBEsol, whose conduction band lies too low. So four distorted starting structures were relaxed again at a k-point where that band lies 0.71 eV higher. None gave a settled structure with those electrons localised in the gap. A DX centre isn't ruled out.", "The remaining notes are on the crystal's structure and ground state.", "At its size, the gap in r²SCAN+rVV10 is typically 20 to 40% too narrow, by our tests, and can be under half the real one."], "on_the_method": {"known_error": "This sort of defect wasn't checked systematically, but donors' levels deeper than 0.1 eV were 0.4 eV from measured ones on average, and anion vacancies' 0.2 eV."}}, "run_times": {"this_property": ["Our DFT code, r²SCAN DFPT permittivity and Born charges with their ground state (14 atoms, 72 k-points, further k-points of its own for the field's response): 32 s on 16 vCPUs (AMD EPYC).", "Our DFT code, RPA@r²SCAN dielectric matrix at one q-point with its ground state (14 atoms, 1 k-point, 1,437 empty bands, 150 eV screening cutoff): 15 s on 16 vCPUs (AMD EPYC).", "Our DFT code, DD-RSH-CAM single point (14 atoms, 48 k-points): 65 s on 16 vCPUs (AMD EPYC).", "Our DFT code, r²SCAN single point, 2 runs (14 atoms): 8 s (3×3×3 k-mesh) and 18 s (5×5×5 k-mesh) on 4 vCPUs (AMD EPYC).", "Our DFT code, r²SCAN single point with band energies (14 atoms, 3×3×3 k-mesh, bands at 47 k-points): 10 s on 16 vCPUs (AMD EPYC).", "Our DFT code, r²SCAN single point with band energies, 2 runs (14 atoms): 11 s (3×3×3 k-mesh, bands at 5 k-points) and 13 s (4×4×4 k-mesh, bands at 4 k-points) on 4 vCPUs.", "Our DFT code, HSE06 single point (14 atoms, 48 k-points): 2.2 min on 16 vCPUs (Intel Xeon).", "Our DFT code, r²SCAN DFPT Γ-point phonons, permittivity and Born charges with their ground state (14 atoms, 72 k-points, further k-points of its own for the field's response): 60 s on 16 vCPUs (AMD EPYC).", "pydefect, finite-size charge corrections, 12 runs: 2 to 3 s each on 4 vCPUs, summing to 25 s.", "Its runs, timed or not, include those on the perfect crystal, and the semilocal search for the defect's structures."]}}